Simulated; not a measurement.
{"step": "Si–Si + H₂ → Si–H + H–Si", "site": "a vacancy of O", "place": "1.2 Å into the amorphous SiO₂ from interface 1, amorphous La₂O₃ under amorphous SiO₂", "stack": "amorphous La₂O₃ on amorphous SiO₂", "series": ["the reactions of one O vacancy (at O38, a vacancy of O) in a stack of amorphous La₂O₃ on amorphous SiO₂, by the reagent", "the step Si–Si + H₂ → Si–H + H–Si, at the O vacancy of amorphous SiO₂ in a stack of amorphous La₂O₃ on amorphous SiO₂, by its depth at interface 1, amorphous La₂O₃ under amorphous SiO₂"], "model": "The clean cell has 195 atoms and is 11.0 × 11.0 Å in the plane. It repeats 13 Å of amorphous La₂O₃ and 13 Å of amorphous SiO₂, with no vacuum. The periodic stack has 13 Å of amorphous La₂O₃ and 13 Å of amorphous SiO₂, with two abrupt interfaces and no hydrogen. Both glasses were melted and quenched together, with walls to keep their cations from mixing, on the learned potential NEP89, and then annealed on the learned potential PET-MAD, while a restraint kept the layers from polarising along the normal. This one was chosen from 8 that r²SCAN relaxed, by their energies, gaps, built-in fields and odd coordinations. r²SCAN aged it by keeping whichever of 280 local disturbances lowered it, and relaxed its atoms and its period at a fixed area. It is one model of many possible local structures.", "method": "Plane-wave PAW DFT in our DFT code, with waves that fade out about a cutoff of 510 eV and end at 561, the one k-point (¼, ¼, ¼) and 0.01 eV of Gaussian smearing. A model of springs sketched routes for this step, with its possible partners and the sides from which they meet. A learned potential followed those, and proposed 2 routes. The meta-GGA r²SCAN took a single point at each one's top, and relaxed the ends of the lowest 1, with all atoms free in a fixed lattice. It ran a climbing-image nudged elastic band of five inner images on 1 of them. The screened hybrid HSE06 then relaxed that route's ends and band again. The values in the double range-separated hybrid HISS are single points on HSE06's structures. The values in r²SCAN+rVV10 and the GGA RPBE are single points on r²SCAN's structures. The periodic images of each stage's fitted dipole are removed by this study's own model of layered dielectrics. Every functional's start, top and end were solved with a search for lower electronic states. This is one step at one site of one model, and another mechanism can be lower. The energies have no vibrations, tunnelling or temperature.", "known_errors": "Against 10 measured activation energies of H₂'s reaction with dangling bonds and of the H's loss, with zero-point terms, HSE06 was 0.35 eV off on average (16% of their size). That missed our marks, but beat predicting no change between like cases. The others' mean misses were: HISS 0.36 eV (17%), r²SCAN 0.39 eV (18%). At the Si and Ge of a channel, its barriers counted from H₂ in the gas were on average 0.33 eV too low (21%), and its energies to free an H atom 0.48 eV too high (18%). Some of the measured barriers count from H₂ dissolved in the oxide, which could move that first error by 0.1 eV (6%) either way. Those are all in Si, SiGe, SiC or SiO₂, and no other material's, passivant's or step's energy was checked. In 162 cases drawn at random, a wider search from another seed found a top over 0.1 eV lower in r²SCAN for 11, by up to 1.05 eV (65% of its barrier). In 124 cases, VASP's r²SCAN barrier on the same structures differed by 0.01 eV on average (0.9%). A site alone was relaxed once from the clean stack's structure, with no search for lower forms. ", "notes": ["In HSE06 and r²SCAN an atom over 5 Å away moves by over 0.4 Å between the ends, so the energies may include a change in the stack itself.", "The two paths differ in whether La8–O81, La19–O168, La16–O87 and La19–O177 change, so some of the functionals' spread may come from that."], "conventions": "The reaction energy is the end's less the start's. Each is this route's own local minimum, with the reactants or the products side by side, and their lowest form can lie well under it. Atoms keep their numbers in the clean stack, but for added ones and the site's own H, which follow those, and z runs across the layers. Each near atom is given in one periodic image, so a bond may cross the cell's edge. An IAO charge is an atom's charge in our DFT code's intrinsic atomic orbitals.", "bonds_in_HSE06": {"broken": ["La8–O81", "La19–O168", "La34–O62", "Si102–Si107", "H196–H197"], "formed": ["La16–O87", "La19–O177", "La25–O185", "Si102–H197", "Si107–H196"]}, "barrier_eV": {"HSE06": 2.2, "HISS": 2.31, "r²SCAN": 2.17, "r²SCAN+rVV10": 2.18, "RPBE": 2.22}, "reverse_barrier_eV": {"HSE06": 2.67, "HISS": 2.96, "r²SCAN": 2.56, "r²SCAN+rVV10": 2.55, "RPBE": 2.2}, "reaction_energy_eV": {"HSE06": -0.47, "HISS": -0.65, "r²SCAN": -0.39, "r²SCAN+rVV10": -0.37, "RPBE": 0.03}, "eV over the neutral site alone and H₂ in the gas": {"start": {"HSE06": 0.11, "HISS": 0.09, "r²SCAN": -0.02, "r²SCAN+rVV10": -0.11, "RPBE": 0.15}, "top": {"HSE06": 2.3, "HISS": 2.4, "r²SCAN": 2.15, "r²SCAN+rVV10": 2.07, "RPBE": 2.38}, "end": {"HSE06": -0.36, "HISS": -0.56, "r²SCAN": -0.41, "r²SCAN+rVV10": -0.47, "RPBE": 0.18}}, "agreement_of_the_functionals": {"spread_of_the_barrier": "0.14 eV, or 6% of HSE06's barrier", "all_give_the_reaction_energy_one_sign": false}, "paths": {"HSE06": {"distance_along_it_angstrom": [0.0, 0.76, 1.8, 2.91, 4.7, 6.05, 7.28], "uncorrected_energy_eV": [0.0, 0.01, 0.02, 0.07, 2.2, -0.14, -0.47], "lengths_angstrom": {"La8–O81": [2.88, 2.93, 2.97, 3.26, 3.26, 3.26, 3.31], "La16–O87": [3.35, 3.32, 3.3, 3.09, 3.06, 3.05, 2.98], "La19–O168": [2.66, 2.69, 2.71, 3.23, 3.22, 3.23, 3.33], "La19–O177": [3.21, 3.18, 3.16, 2.77, 2.78, 2.76, 2.69], "La25–O185": [3.66, 3.66, 3.69, 3.62, 3.32, 3.05, 3.08], "La34–O62": [2.66, 2.68, 2.72, 3.1, 3.21, 3.24, 3.58], "Si102–Si107": [2.43, 2.43, 2.43, 2.46, 2.8, 3.36, 3.52], "Si102–H197": [4.23, 3.72, 3.07, 2.84, 1.94, 1.46, 1.47], "Si107–H196": [3.15, 2.95, 2.92, 2.8, 1.71, 1.46, 1.46], "H196–H197": [0.74, 0.74, 0.74, 0.74, 1.05, 1.85, 1.99]}}, "r²SCAN": {"distance_along_it_angstrom": [0.0, 1.17, 2.0, 2.97, 4.25, 5.71, 7.21], "uncorrected_energy_eV": [0.0, 0.03, 0.04, 0.3, 2.17, -0.09, -0.39], "lengths_angstrom": {"La25–O185": [3.58, 3.59, 3.6, 3.51, 3.28, 3.02, 3.04], "La34–O62": [2.69, 2.71, 2.76, 2.85, 2.92, 2.96, 3.48], "Si102–Si107": [2.43, 2.43, 2.44, 2.48, 2.77, 3.35, 3.51], "Si102–H197": [4.21, 3.57, 3.01, 2.59, 1.94, 1.46, 1.47], "Si107–H196": [3.18, 2.85, 2.99, 2.6, 1.71, 1.46, 1.46], "H196–H197": [0.74, 0.74, 0.74, 0.74, 1.08, 1.88, 2.0]}}}, "hydrogen's_vibrations_in_r²SCAN": {"moving_atoms_with_all_others_held": ["H196", "H197"], "harmonic_modes_per_cm": {"start": [165, 200, 282, 291, 391, 4424], "top": ["1250i", 747, 1031, 1131, 1558, 1958], "end": [778, 825, 904, 1084, 2264, 2317], "H₂ in the gas": [4437]}, "zero_point_energy_to_add_eV": {"barrier": {"H": 0.042, "D": 0.029}, "top_over_H₂_in_the_gas": {"H": 0.12, "D": 0.09}, "reverse_barrier": {"H": -0.108, "D": -0.077}, "reaction_energy": {"H": 0.15, "D": 0.106}}}, "rates": {"about": "Estimates as (kT/h) exp(−barrier/kT), with any zero-point term above, and with no entropy or tunnelling. They are for atoms that already lie as at that end, so the supply of a reactant isn't in them. A barrier under 0.15 eV has none, nor has a path with no top between its ends, or an end that is held or that lies over a dip. The isotope ratio is from the harmonic partition functions of the modes above. An error of 0.1 eV is a factor of 18 at 125 °C, and of 6 at 400 °C.", "forward at 125 °C": {"log10_per_second": {"HSE06": -15.5, "HISS": -16.9, "r²SCAN": -15.1, "r²SCAN+rVV10": -15.2, "RPBE": -15.7}, "spread_in_decades": 1.8, "rate_over_that_with_D_for_every_moving_H": 1.8}, "forward at 400 °C": {"log10_per_second": {"HSE06": -3.6, "HISS": -4.5, "r²SCAN": -3.4, "r²SCAN+rVV10": -3.5, "RPBE": -3.8}, "spread_in_decades": 1.1, "rate_over_that_with_D_for_every_moving_H": 1.9}, "reverse at 125 °C": {"log10_per_second": {"HSE06": -19.5, "HISS": -23.2, "r²SCAN": -18.1, "r²SCAN+rVV10": -18.0, "RPBE": -13.6}, "spread_in_decades": 9.6, "rate_over_that_with_D_for_every_moving_H": 2.7}, "reverse at 400 °C": {"log10_per_second": {"HSE06": -6.0, "HISS": -8.2, "r²SCAN": -5.2, "r²SCAN+rVV10": -5.1, "RPBE": -2.5}, "spread_in_decades": 5.7, "rate_over_that_with_D_for_every_moving_H": 1.9}}, "electrons_in_HSE06": {"gap of amorphous La₂O₃, eV": 4.72, "start": {"iao_charges": {"H196": 0.0, "H197": 0.0, "Si107": 1.32, "Si102": 1.34}}, "top": {"iao_charges": {"H196": -0.14, "H197": 0.03, "Si107": 1.48, "Si102": 1.29}, "localised orbitals over the valence edge of amorphous La₂O₃": [{"eV": 1.0, "spin": "both", "filling": 1.0, "largest_shares": {"H196": 0.26, "Si102": 0.19, "H197": 0.16, "O64": 0.1}}]}, "end": {"iao_charges": {"H196": -0.18, "H197": -0.23, "Si107": 1.47, "Si102": 1.56}}}, "ends_in_HSE06": {"start": [{"atom": "H196", "bonds_angstrom": {"H197": 0.742}}, {"atom": "H197", "bonds_angstrom": {"H196": 0.742}}, {"atom": "Si107", "bonds_angstrom": {"O64": 1.603, "O185": 1.659, "O180": 1.672, "Si102": 2.433}, "bond_angles_degrees": [95.2, 102.3, 108.3, 112.4, 113.1, 125.5]}, {"atom": "Si102", "bonds_angstrom": {"O63": 1.609, "O46": 1.652, "O183": 1.666, "Si107": 2.433}, "bond_angles_degrees": [105.4, 105.5, 107.2, 107.7, 114.7, 115.7]}], "end": [{"atom": "H196", "bonds_angstrom": {"Si107": 1.458}}, {"atom": "H197", "bonds_angstrom": {"Si102": 1.468}}, {"atom": "Si107", "bonds_angstrom": {"H196": 1.458, "O64": 1.603, "O180": 1.651, "O185": 1.669}, "bond_angles_degrees": [102.3, 105.3, 109.4, 109.7, 110.9, 118.7]}, {"atom": "Si102", "bonds_angstrom": {"H197": 1.468, "O63": 1.595, "O183": 1.635, "O46": 1.637}, "bond_angles_degrees": [102.2, 104.5, 108.2, 111.7, 113.7, 116.3]}]}, "near_atoms_in_HSE06_angstrom": {"start": {"H197": [1.17, 1.55, 1.58], "H196": [1.55, 1.84, 1.01], "Si107": [0.9, -0.16, -1.33], "Si102": [-1.25, -1.08, -0.68], "O180": [0.84, 1.47, -1.69], "O183": [-2.32, 0.03, -0.04], "O46": [-0.96, -2.41, 0.25], "O185": [2.3, -0.27, -0.45], "O64": [1.06, -1.07, -2.65], "O136": [1.94, -1.26, 1.93], "O63": [-1.97, -1.63, -2.01], "Si101": [3.06, -0.93, 0.83], "La5": [-1.61, 2.1, -2.63], "Si125": [-3.8, 0.46, -0.65], "Si96": [1.6, -1.54, 3.48], "O130": [-0.18, 1.96, 3.55], "Si94": [1.72, 2.58, -2.62], "Si124": [-1.3, -3.95, 0.61], "O72": [1.28, -0.14, 4.23], "O186": [-3.62, 1.11, -2.14], "O43": [-0.45, 3.96, 1.95], "O190": [-1.06, 0.71, -4.36], "La34": [-0.92, -1.72, -4.24], "Si123": [-1.2, 3.14, 3.12], "O175": [4.15, 0.1, 1.48], "Si93": [0.2, 0.93, 4.73], "O166": [2.89, 1.8, -3.41], "La1": [2.76, -2.58, -3.32], "O145": [2.09, 4.43, 1.16], "O140": [-4.81, -0.74, -0.91], "O172": [-2.54, -4.48, -0.28], "Si99": [0.67, 5.07, 1.55], "O163": [3.97, 2.18, 3.16], "La15": [-4.25, -2.65, -2.34], "La25": [4.98, 0.72, -2.75], "O62": [-3.4, -2.67, -4.47], "La19": [-3.94, 2.14, -6.02], "O177": [4.85, 4.15, -4.86], "O168": [-4.02, -0.25, -7.17], "La8": [-2.15, 1.23, -9.5], "O81": [0.29, 1.81, -10.92], "La16": [-3.62, -3.94, -10.78], "O87": [-0.54, -2.99, -11.72]}, "top, those over 0.1 Å from the start": {"H197": [0.0, 0.0, 0.0], "H196": [0.76, 0.6, 0.42], "Si107": [1.11, 0.04, -1.15], "Si102": [-1.39, -1.14, -0.72], "O180": [0.9, 1.6, -1.67], "O183": [-2.52, -0.14, 0.0], "O46": [-1.03, -2.48, 0.19], "O185": [2.66, -0.19, -0.55], "O64": [1.07, -0.98, -2.4], "O136": [1.97, -1.16, 1.8], "O63": [-2.04, -1.69, -2.09], "Si101": [3.23, -0.92, 0.81], "Si125": [-3.91, 0.41, -0.69], "Si96": [1.66, -1.5, 3.35], "Si94": [1.73, 2.67, -2.65], "O190": [-0.99, 0.81, -4.27], "La34": [-0.72, -1.58, -4.18], "O175": [4.31, 0.0, 1.59], "O140": [-4.97, -0.74, -1.03], "O172": [-2.6, -4.55, -0.18], "La15": [-4.32, -2.68, -2.4], "O62": [-3.61, -2.94, -4.56], "La19": [-4.07, 2.41, -5.85], "O177": [4.92, 4.08, -4.9], "O168": [-4.1, -0.45, -7.32], "La8": [-2.32, 1.15, -9.34], "O81": [0.43, 1.8, -10.95], "La16": [-3.53, -3.88, -10.83], "O87": [-0.71, -3.07, -11.69]}, "end, those over 0.1 Å from the start": {"H197": [-0.89, -0.26, -1.2], "H196": [0.6, -0.11, 0.11], "Si107": [1.39, 0.11, -1.09], "Si102": [-1.79, -1.34, -0.78], "O180": [1.05, 1.66, -1.55], "O183": [-2.91, -0.54, 0.11], "O46": [-1.06, -2.51, 0.09], "O185": [2.96, 0.03, -0.5], "O64": [1.23, -0.9, -2.32], "O136": [2.11, -1.01, 1.8], "O63": [-2.31, -1.98, -2.15], "Si101": [3.39, -0.86, 0.81], "La5": [-1.66, 2.18, -2.49], "Si125": [-4.1, 0.3, -0.65], "Si96": [1.74, -1.44, 3.31], "Si94": [1.74, 2.73, -2.61], "O186": [-3.59, 0.96, -2.05], "O43": [-0.42, 3.92, 1.86], "O190": [-0.97, 0.81, -4.14], "La34": [-0.69, -1.54, -4.12], "O175": [4.53, -0.12, 1.68], "O166": [2.85, 1.98, -3.5], "O140": [-5.23, -0.73, -1.11], "O172": [-2.64, -4.62, -0.1], "O163": [4.13, 2.15, 3.09], "La15": [-4.51, -2.76, -2.48], "La25": [4.84, 0.71, -2.85], "O62": [-3.85, -3.14, -4.64], "La19": [-4.12, 2.44, -5.83], "O177": [4.92, 4.05, -4.94], "O168": [-4.14, -0.52, -7.36], "La8": [-2.35, 1.13, -9.3], "O81": [0.45, 1.8, -10.94], "La16": [-3.51, -3.88, -10.83], "O87": [-0.76, -3.09, -11.69]}}, "run_times": ["r²SCAN relaxation in our DFT code (195 atoms): 94 s on 16 vCPUs (AMD EPYC).", "r²SCAN single point with a search for lower states in our DFT code, 5 runs (194 to 196 atoms): 114 to 692 s each on 16 vCPUs (AMD EPYC, Intel Xeon).", "sketches of the reaction's routes from a model of springs: 4 s on 2 vCPUs (AMD EPYC).", "searches for saddles and their ends with a learned potential, and not DFT (196 atoms): 41 s on one shared H100.", "r²SCAN single point in our DFT code, 2 runs (196 atoms): 72 to 73 s each on 16 vCPUs (AMD EPYC 9755, Intel Xeon).", "r²SCAN relaxation of a reaction's end in our DFT code, 3 runs (194 to 196 atoms): 201 to 780 s each on 16 vCPUs (Intel Xeon).", "r²SCAN elastic band in our DFT code (196 atoms): 2,436 s on 16 vCPUs (Intel Xeon).", "HSE06 relaxation in our DFT code (195 atoms): 438 s on 16 vCPUs (AMD EPYC).", "HSE06 single point with a search for lower states in our DFT code (195 atoms): 28 s on one H200.", "HSE06 relaxation of a reaction's end in our DFT code, 3 runs (194 to 196 atoms): 695 to 938 s each on 16 vCPUs (AMD EPYC 9755, Intel Xeon).", "HSE06 elastic band in our DFT code (196 atoms): 2,626 s on 32 vCPUs (AMD EPYC).", "HSE06 single point with a search for lower states in our DFT code, 4 runs (194 to 196 atoms): 487 to 589 s each on 32 vCPUs (AMD EPYC).", "HISS single point with a search for lower states in our DFT code, 4 runs (194 to 196 atoms): 540 to 739 s each on 32 vCPUs (AMD EPYC).", "HISS single point with a search for lower states in our DFT code (195 atoms): 43 s on one H200.", "RPBE single point with a search for lower states in our DFT code, 5 runs (194 to 196 atoms): 112 to 203 s each on 16 vCPUs (AMD EPYC, Intel Xeon, Intel Xeon 6975P-C).", "r²SCAN+rVV10 single point with a search for lower states in our DFT code, 5 runs (194 to 196 atoms): 124 to 275 s each on 16 vCPUs (AMD EPYC, AMD EPYC 9755, Intel Xeon, Intel Xeon 6975P-C).", "r²SCAN displacements of hydrogen in our DFT code, 3 runs (196 atoms): 307 to 506 s each on 16 vCPUs (AMD EPYC, Intel Xeon)."]}